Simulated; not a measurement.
{"formula": "Sc2CoNi3", "space_group": "R-3m", "property": "orbital make-up of the electronic states", "method": {"name": "r²SCAN, with Löwdin's projections of the states", "program": "our DFT code", "known_error": "In our tests on 61 crystals, our DFT code and VASP agreed within 0.05 eV on a centre and 1 point on a share nine times in ten, but another choice of orbitals often changes a share by 10 to 60% of itself, and typically moves a centre by 0.1 eV, or by 0.3 for an early metal's d and 0.7 for a metal's p."}, "notes": ["Our DFT code projects the states on free atoms' orbitals, made orthogonal by Löwdin's method, and our own script averages over energy, so counts and shares are approximate.", "A shell's centre is the mean energy of the middle 80% of its filled states, over all its element's atoms, and its marks are the means around their 10% and 90% points. Its count includes its share of the bonds, so a formally empty shell has one too.", "Energies are from the Fermi level, and states are counted down to −12 eV, or −17 for Sc 3d. A shell may have gaps between its marks, so its centre is a mean and needn't be a level. Weight in a distant band can pull a mark far out, and the centre too.", "Densities of states are of both spins, and are converged to about 5%, except beside narrow peaks and in dips. Those at the Fermi level are averaged over about 0.1 eV, so beside a steep edge they take in its tail.", "The rest of the states lies in shells that aren't named, such as most elements' outer s, or in no orbital, as between the atoms. Most metals' empty p shells aren't projected on, so their neighbours' counts and shares take in part of that weight.", "The d shell of Sc is wide enough to take in part of the neighbours' states, so its weight in the filled states and at the Fermi level can be too high.", "The remaining notes are on the crystal's structure and ground state.", "r²SCAN puts the magnetic metals Cr, Fe and Co too low in energy beside many of their compounds, so one that has been made can seem unstable, most of all where that element is among its competing phases.", "r²SCAN can give a metal moments that are too large, or that the real one lacks, and can choose the wrong order."], "values": {"filled_shells": {"Sc 3d": {"electrons_per_atom": 2.0, "centre_eV": -2.34, "lower_mark_eV": -4.4, "upper_mark_eV": -0.5}, "Co 3d": {"electrons_per_atom": 7.8, "centre_eV": -2.23, "lower_mark_eV": -3.9, "upper_mark_eV": -0.5}, "Ni 3d": {"electrons_per_atom": 8.8, "centre_eV": -2.26, "lower_mark_eV": -3.7, "upper_mark_eV": -0.9}}, "states_at_the_fermi_level_per_eV_per_atom": 0.6, "mean_states_per_eV_per_atom_in_ranges_from_the_fermi_level": {"−1.5 to 0 eV": 1.24, "−0.3 to 0 eV": 0.69, "0 to 0.3 eV": 0.85, "0 to 1.5 eV": 1.12}, "shares_at_the_fermi_level_percent": {"Ni 3d": 35, "Sc 3d": 24, "Co 3d": 21, "the rest": 20}, "states_at_the_fermi_level_per_eV_per_atom_of_its_element": {"Sc 3d": 0.43, "Co 3d": 0.74, "Ni 3d": 0.43}}, "structure": {"cell": {"a": 4.867, "c": 11.837}, "sites": [["Sc", "6c", 0, 0, 0.3747], ["Co", "3a", 0, 0, 0], ["Ni", "9d", 0.5, 0, 0.5]], "relaxed_in": "r²SCAN", "starting_structure": "a calculated one from the Alexandria database"}, "ground_state": {"method": "r²SCAN", "program": "our DFT code", "energy_above_hull_meV_per_atom": 44, "magnetic_order": "ferromagnetic"}, "notes_on_the_results": {"notes": ["Within 1.5 eV of the Fermi level the density of states, per eV and atom and averaged over about 0.1 eV, is highest (2.22) at +1.35 eV. Within 1.5 eV of the Fermi level it is lowest (0.58) at −0.05 eV."]}, "run_times": {"this_property": ["Our DFT code, r²SCAN single point with density of states (6 atoms, 9×9×9 k-mesh, 17×17×17 k-mesh for the density of states, spin-polarised): 37 s on 16 vCPUs (AMD EPYC)."]}}